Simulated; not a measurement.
{"material": "Fm-3m ScB₁₂(100) on Im-3m Li(100)", "family": "joints between two conductors", "design": {"substrate": "Li", "film": "ScB12", "fit": 1}, "method": "One abrupt interface between two stoichiometric slabs in vacuum, at 0 K, with the film strained to the substrate. Indices are on the axes of each space group's standard setting. Each crystal was relaxed beforehand in r²SCAN+rVV10 in VASP. The learned potential PET-MAD ranked its faces and endings, and with D3 chose the arrangement, and but for magnetic metals and some other magnets set the film's thinning and inner displacements and each slab's far face, which DFT holds as they are. r²SCAN+rVV10 in our DFT code (PAW, 480 eV, dipole correction) relaxed up to 6 Å on each side of the interface, and the same atoms of each slab alone, for up to three pairs of endings. The values are those of the pair with the highest work of separation less the cost of its two cuts, which is the potential's less what the bare slabs gain in DFT.", "check_against_measurements": {"summary": "The works were compared with published values for 30 pairs. The 6 pairs of solid elements, whose values rest on estimated surface energies, were 0.27 J/m² off (root mean square), but the 24 of a metal on a carbide, nitride or boride, mostly measured as liquid drops and then raised by 28% (the median by which the solid metals' calculated surface energies exceed their liquids' measured surface tensions), were 1.3 J/m² too high on average, and their differences hardly beat predicting none (1.15 against 1.26 J/m²). The work functions of 41 faces, nearly all of elements, were 0.31 eV off, and 0.11 eV too low on average. Works between other compounds, and the distance, are unchecked. About a fifth of the library was added after this comparison: most of its magnets, ordered alloys and semimetals, every crystal of over 24 atoms, and those with Pr, Nd or a noble gas.", "properties": {"work of separation": {"bar": "missed, with an error in a change of 1.18 J/m², against a bar of 0.45 and 1.44 for predicting no change", "least_change_taken_as_resolved": "1.45 J/m²"}, "contact potential": {"bar": "missed, with an error in a change of 0.41 eV, against a bar of 0.30 and 0.82 for predicting no change", "least_change_taken_as_resolved": "0.45 eV"}}}, "warnings": ["Nothing tests how far the two crystals would react in time, or whether this interface could be grown. Other faces, endings or oxygen contents can give very different values."], "caution": "Some of these results are doubtful; see the notes after them.", "substrate": {"formula": "Li", "space_group": "Im-3m", "lattice_lengths_A": [3.474, 3.474, 3.474], "face": "(100)", "cells_in_the_ending": 1, "outer_planes_before_relaxing": "Li, Li at 1.7 Å", "bare_work_function_eV": 3.06}, "film": {"formula": "ScB12", "space_group": "Fm-3m", "lattice_lengths_A": [7.398, 7.398, 7.398], "face": "(100)", "cells_in_the_ending": 1, "outer_planes_before_relaxing": "B₄, B₄ at 1.2 Å, ScB₄ at 2.4 Å", "on_the_relaxed_bare_face": "each element's outermost atom lies at a depth of 0.0 Å for B and 2.5 Å for Sc", "note": "The lattice lengths are the unstrained crystal's, and the bare levels the strained film's.", "bare_work_function_eV": 5.06}, "fit": "4 cells of ScB₁₂(100) on 9 of Li(100), with [01-1] along [001], in 108.6 Å² and 219 atoms; the film is strained by −0.4% and −0.4% in the plane and +0.5% along its normal", "values": {"work_of_separation_J_per_m2": 3.18, "shortest_distance_across_A": 1.96, "contact_potential_eV": 2.01}, "standard_errors": {}, "definitions": {"work_of_separation_J_per_m2": "The energy to part the interface into two relaxed slabs, with the film still strained.", "shortest_distance_across_A": "The shortest distance between an atom of the substrate and one of the film.", "contact_potential_eV": "The film's work function less the substrate's, on the bare faces that join."}, "search": ["the learned potential PET-MAD, with D3's dispersion, relaxed 32 placings of 2 pairs of endings, and has a work of separation of 3.67 J/m² for this one", "ScB₁₂ ends, before relaxing and in one cell of its face, in B₄, B₄ at 1.2 Å, ScB₄ at 2.4 Å"], "other_endings": [], "bonding": "shortest distance across 1.96 Å (B–Li, the film's atom first); contacts within 1.17 times their covalent radii and 0.7 Å of both atoms' shortest: B–Li 90.2 per nm² at 1.96–2.46 Å", "structure": {"cell_A": [[10.422, 0.0, 0.0], [0.0, 10.422, 0.0], [0.0, 0.0, 33.6]], "symbols": "Li Li Li Li Li Li Li Li Li Li Li Li Li Li Li Li Li Li Li Li Li Li Li Li Li Li Li Li Li Li Li Li Li Li Li Li Li Li Li Li Li Li Li Li Li Li Li Li Li Li Li Li Li Li Li Li Li Li Li Li Li Li Li Sc B B B B B B B B B B B B Sc B B B B B B B B B B B B Sc B B B B B B B B B B B B Sc B B B B B B B B B B B B Sc B B B B B B B B B B B B Sc B B B B B B B B B B B B Sc B B B B B B B B B B B B Sc B B B B B B B B B B B B Sc B B B B B B B B B B B B Sc B B B B B B B B B B B B Sc B B B B B B B B B B B B Sc B B B B B B B B B B B B", "substrate_atoms": 63, "positions_from_the_learned_potential_A": [[0.0, 0.01, 6.7], [1.74, 1.75, 8.55], [10.42, 0.0, 10.23], [1.74, 1.74, 11.92], [0.07, 10.38, 13.49], [9.86, 0.34, 16.04], [10.25, 7.8, 17.16], [0.0, 3.49, 6.7], [1.74, 5.22, 8.55], [10.42, 3.48, 10.23], [1.74, 5.21, 11.92], [10.04, 3.38, 14.14], [2.19, 5.2, 15.21], [10.21, 2.59, 17.2], [0.0, 6.96, 6.7], [1.74, 8.7, 8.55], [10.42, 6.95, 10.23], [1.74, 8.68, 11.92], [0.03, 6.95, 13.72], [2.06, 8.12, 15.15], [9.98, 5.45, 16.09], [3.48, 0.01, 6.7], [5.21, 1.75, 8.55], [3.47, 0.0, 10.23], [5.21, 1.74, 11.92], [3.44, 10.29, 13.9], [5.02, 2.43, 15.92], [2.41, 10.34, 17.07], [3.48, 3.49, 6.7], [5.21, 5.22, 8.55], [3.47, 3.48, 10.23], [5.21, 5.21, 11.92], [3.83, 3.68, 13.61], [4.9, 5.22, 15.94], [2.19, 2.33, 14.99], [3.48, 6.96, 6.7], [5.21, 8.7, 8.55], [3.47, 6.95, 10.23], [5.21, 8.68, 11.92], [3.42, 6.85, 13.15], [5.03, 7.72, 17.48], [2.42, 5.12, 17.48], [6.95, 0.01, 6.7], [8.69, 1.75, 8.55], [6.95, 0.0, 10.23], [8.68, 1.74, 11.92], [6.95, 0.08, 13.84], [7.61, 10.38, 17.27], [5.23, 10.2, 16.15], [6.95, 3.49, 6.7], [8.69, 5.22, 8.55], [6.95, 3.48, 10.23], [8.68, 5.21, 11.92], [6.79, 3.43, 13.14], [7.5, 5.16, 15.11], [7.78, 2.26, 15.18], [6.95, 6.96, 6.7], [8.69, 8.7, 8.55], [6.95, 6.95, 10.23], [8.68, 8.68, 11.92], [5.04, 7.76, 15.14], [7.75, 7.87, 14.91], [7.59, 5.17, 17.47], [7.68, 2.47, 26.52], [4.73, 1.45, 26.9], [4.93, 3.08, 26.64], [8.7, 5.42, 26.89], [7.06, 5.22, 26.64], [6.01, 4.14, 25.79], [9.41, 0.74, 25.4], [9.32, 4.21, 25.68], [5.94, 0.83, 25.68], [6.76, 3.4, 24.44], [8.55, 1.6, 24.23], [8.52, 3.39, 24.38], [6.76, 1.63, 24.39], [5.01, 5.13, 23.09], [7.57, 4.26, 23.13], [7.55, 0.74, 23.09], [5.89, 2.57, 23.13], [9.41, 2.6, 23.09], [8.5, 1.65, 21.86], [6.73, 3.41, 21.85], [6.73, 1.65, 21.86], [8.5, 3.42, 21.86], [9.32, 0.84, 20.61], [5.92, 4.21, 20.56], [5.94, 0.87, 20.59], [9.28, 4.21, 20.59], [7.58, 2.51, 19.58], [4.86, 1.69, 19.41], [4.84, 3.39, 19.39], [8.47, 5.26, 19.42], [6.75, 5.28, 19.41], [6.01, 4.1, 18.31], [9.23, 0.97, 18.31], [9.51, 4.45, 17.98], [5.74, 0.69, 18.08], [6.98, 3.21, 17.13], [8.26, 1.96, 17.22], [8.59, 3.58, 16.75], [6.64, 1.63, 17.01], [2.47, 2.47, 26.52], [9.94, 1.45, 26.9], [10.14, 3.08, 26.64], [3.48, 5.42, 26.89], [1.85, 5.22, 26.64], [0.8, 4.14, 25.79], [4.2, 0.74, 25.4], [4.11, 4.21, 25.68], [0.73, 0.83, 25.68], [1.54, 3.4, 24.44], [3.34, 1.6, 24.23], [3.31, 3.39, 24.38], [1.55, 1.63, 24.39], [10.22, 5.13, 23.09], [2.36, 4.26, 23.13], [2.34, 0.74, 23.09], [0.68, 2.57, 23.13], [4.2, 2.6, 23.09], [3.29, 1.65, 21.86], [1.52, 3.41, 21.85], [1.52, 1.65, 21.86], [3.29, 3.42, 21.86], [4.2, 0.74, 20.75], [0.61, 4.33, 20.73], [0.65, 0.79, 20.72], [4.16, 4.29, 20.71], [2.38, 2.55, 19.57], [10.37, 1.67, 19.42], [10.29, 3.38, 19.41], [3.28, 5.01, 19.41], [1.56, 5.06, 19.43], [0.79, 4.15, 18.16], [4.02, 0.97, 18.08], [4.34, 4.41, 17.92], [0.5, 0.62, 17.98], [1.78, 3.21, 17.03], [3.05, 1.94, 17.02], [3.4, 3.57, 16.64], [1.42, 1.58, 16.88], [7.68, 7.68, 26.52], [4.73, 6.66, 26.9], [4.93, 8.29, 26.64], [8.7, 0.21, 26.89], [7.06, 0.01, 26.64], [6.01, 9.35, 25.79], [9.41, 5.95, 25.4], [9.32, 9.42, 25.68], [5.94, 6.05, 25.68], [6.76, 8.61, 24.44], [8.55, 6.81, 24.23], [8.52, 8.6, 24.38], [6.76, 6.84, 24.39], [5.01, 10.34, 23.09], [7.57, 9.47, 23.13], [7.55, 5.95, 23.09], [5.89, 7.78, 23.13], [9.41, 7.81, 23.09], [8.5, 6.86, 21.86], [6.73, 8.62, 21.85], [6.73, 6.86, 21.86], [8.5, 8.63, 21.86], [9.41, 5.95, 20.75], [5.82, 9.53, 20.73], [5.86, 5.99, 20.71], [9.37, 9.52, 20.72], [7.6, 7.78, 19.59], [5.12, 6.87, 19.42], [5.07, 8.59, 19.43], [8.49, 10.23, 19.41], [6.79, 10.28, 19.43], [6.01, 9.36, 18.18], [9.22, 6.18, 18.14], [9.55, 9.68, 17.97], [5.7, 5.81, 17.95], [6.95, 8.39, 17.02], [8.24, 7.11, 17.0], [8.58, 8.75, 16.83], [6.6, 6.74, 16.66], [2.47, 7.68, 26.52], [9.94, 6.66, 26.9], [10.14, 8.29, 26.64], [3.48, 0.21, 26.89], [1.85, 0.01, 26.64], [0.8, 9.35, 25.79], [4.2, 5.95, 25.4], [4.11, 9.42, 25.68], [0.73, 6.05, 25.68], [1.54, 8.61, 24.44], [3.34, 6.81, 24.23], [3.31, 8.6, 24.38], [1.55, 6.84, 24.39], [10.22, 10.34, 23.09], [2.36, 9.47, 23.13], [2.34, 5.95, 23.09], [0.68, 7.78, 23.13], [4.2, 7.81, 23.09], [3.29, 6.86, 21.86], [1.52, 8.62, 21.85], [1.52, 6.86, 21.86], [3.29, 8.63, 21.86], [4.1, 6.04, 20.62], [0.73, 9.44, 20.56], [0.73, 6.09, 20.59], [4.06, 9.42, 20.58], [2.42, 7.7, 19.6], [10.1, 6.91, 19.42], [10.06, 8.62, 19.41], [3.27, 0.08, 19.4], [1.55, 0.12, 19.41], [0.85, 9.33, 18.36], [4.02, 6.11, 18.27], [4.28, 9.65, 18.02], [0.51, 5.87, 18.02], [1.83, 8.35, 17.25], [3.08, 7.07, 17.11], [3.43, 8.7, 16.83], [1.45, 6.76, 16.86]], "relaxed_positions_A": [[0.0, 0.01, 6.7], [1.74, 1.75, 8.55], [10.42, 0.0, 10.23], [1.74, 1.74, 11.92], [0.02, 10.41, 13.59], [9.06, 0.62, 16.09], [9.74, 8.35, 16.07], [0.0, 3.49, 6.7], [1.74, 5.22, 8.55], [10.42, 3.48, 10.23], [1.74, 5.21, 11.92], [9.52, 3.12, 14.89], [1.52, 5.2, 15.22], [9.57, 2.72, 17.49], [0.0, 6.96, 6.7], [1.74, 8.7, 8.55], [10.42, 6.95, 10.23], [1.74, 8.68, 11.92], [-0.14, 6.95, 13.56], [1.83, 8.01, 15.13], [9.19, 5.72, 16.1], [3.48, 0.01, 6.7], [5.21, 1.75, 8.55], [3.47, 0.0, 10.23], [5.21, 1.74, 11.92], [3.38, 10.36, 13.58], [4.38, 2.69, 16.2], [1.69, 10.48, 16.17], [3.48, 3.49, 6.7], [5.21, 5.22, 8.55], [3.47, 3.48, 10.23], [5.21, 5.21, 11.92], [3.8, 3.61, 13.66], [4.01, 5.6, 16.11], [1.76, 2.51, 15.09], [3.48, 6.96, 6.7], [5.21, 8.7, 8.55], [3.47, 6.95, 10.23], [5.21, 8.68, 11.92], [3.47, 6.77, 13.22], [4.39, 7.9, 17.59], [1.75, 5.31, 17.56], [6.95, 0.01, 6.7], [8.69, 1.75, 8.55], [6.95, 0.0, 10.23], [8.68, 1.74, 11.92], [6.92, 0.07, 13.96], [6.97, 10.51, 17.41], [4.63, 10.43, 16.17], [6.95, 3.49, 6.7], [8.69, 5.22, 8.55], [6.95, 3.48, 10.23], [8.68, 5.21, 11.92], [7.0, 3.52, 12.97], [6.58, 5.2, 15.19], [6.85, 2.48, 15.24], [6.95, 6.96, 6.7], [8.69, 8.7, 8.55], [6.95, 6.95, 10.23], [8.68, 8.68, 11.92], [4.58, 8.05, 15.26], [7.17, 7.87, 15.01], [6.97, 5.31, 17.56], [7.05, 2.62, 26.63], [4.1, 1.6, 27.01], [4.3, 3.23, 26.75], [8.07, 5.57, 27.01], [6.43, 5.37, 26.75], [5.38, 4.29, 25.9], [8.78, 0.89, 25.52], [8.69, 4.36, 25.79], [5.31, 0.99, 25.8], [6.13, 3.55, 24.55], [7.92, 1.75, 24.34], [7.89, 3.54, 24.5], [6.14, 1.78, 24.5], [4.38, 5.28, 23.2], [6.94, 4.41, 23.24], [6.92, 0.89, 23.2], [5.26, 2.73, 23.24], [8.78, 2.75, 23.2], [7.87, 1.81, 21.98], [6.1, 3.56, 21.96], [6.1, 1.8, 21.97], [7.87, 3.57, 21.97], [8.74, 0.94, 20.81], [5.24, 4.42, 20.77], [5.28, 1.0, 20.74], [8.67, 4.39, 20.74], [6.95, 2.67, 19.66], [4.34, 1.85, 19.51], [4.31, 3.52, 19.51], [7.83, 5.31, 19.51], [6.13, 5.33, 19.52], [5.36, 4.24, 18.32], [8.59, 1.09, 18.31], [8.89, 4.64, 18.05], [5.06, 0.83, 18.14], [6.35, 3.35, 17.19], [7.63, 2.09, 17.21], [7.96, 3.72, 16.79], [6.0, 1.75, 17.05], [1.84, 2.62, 26.63], [9.31, 1.6, 27.01], [9.51, 3.23, 26.75], [2.85, 5.57, 27.01], [1.22, 5.37, 26.75], [0.17, 4.29, 25.9], [3.57, 0.89, 25.52], [3.48, 4.36, 25.79], [0.1, 0.99, 25.8], [0.91, 3.55, 24.55], [2.71, 1.75, 24.34], [2.68, 3.54, 24.5], [0.92, 1.78, 24.5], [9.59, 5.28, 23.2], [1.73, 4.41, 23.24], [1.71, 0.89, 23.2], [0.05, 2.73, 23.24], [3.57, 2.75, 23.2], [2.66, 1.81, 21.98], [0.89, 3.56, 21.96], [0.89, 1.8, 21.97], [2.66, 3.57, 21.97], [3.52, 0.94, 20.81], [0.02, 4.44, 20.78], [0.08, 1.0, 20.74], [3.46, 4.39, 20.75], [1.77, 2.68, 19.63], [9.6, 1.84, 19.52], [9.55, 3.54, 19.52], [2.62, 5.28, 19.53], [0.92, 5.33, 19.52], [0.16, 4.3, 18.32], [3.34, 1.12, 18.26], [3.68, 4.56, 18.05], [-0.11, 0.76, 18.04], [1.1, 3.36, 17.14], [2.39, 2.07, 17.15], [2.72, 3.7, 16.83], [0.77, 1.73, 16.9], [7.05, 7.83, 26.63], [4.1, 6.82, 27.01], [4.3, 8.45, 26.75], [8.07, 0.36, 27.01], [6.43, 0.16, 26.75], [5.38, 9.5, 25.9], [8.78, 6.1, 25.52], [8.69, 9.58, 25.79], [5.31, 6.2, 25.8], [6.13, 8.76, 24.55], [7.92, 6.96, 24.34], [7.89, 8.75, 24.5], [6.14, 6.99, 24.5], [4.38, 10.49, 23.2], [6.94, 9.63, 23.24], [6.92, 6.1, 23.2], [5.26, 7.94, 23.24], [8.78, 7.96, 23.2], [7.87, 7.02, 21.98], [6.1, 8.78, 21.96], [6.1, 7.01, 21.97], [7.87, 8.78, 21.97], [8.73, 6.16, 20.8], [5.23, 9.65, 20.8], [5.28, 6.2, 20.75], [8.68, 9.59, 20.74], [6.99, 7.92, 19.64], [4.38, 7.04, 19.53], [4.36, 8.75, 19.53], [7.84, 10.49, 19.52], [6.15, 10.51, 19.53], [5.38, 9.52, 18.32], [8.59, 6.36, 18.29], [8.93, 9.79, 18.04], [5.07, 5.96, 18.06], [6.32, 8.53, 17.13], [7.62, 7.26, 17.13], [7.95, 8.87, 16.92], [5.98, 6.9, 16.8], [1.84, 7.83, 26.63], [9.31, 6.82, 27.01], [9.51, 8.45, 26.75], [2.85, 0.36, 27.01], [1.22, 0.16, 26.75], [0.17, 9.5, 25.9], [3.57, 6.1, 25.52], [3.48, 9.58, 25.79], [0.1, 6.2, 25.8], [0.91, 8.76, 24.55], [2.71, 6.96, 24.34], [2.68, 8.75, 24.5], [0.92, 6.99, 24.5], [9.59, 10.49, 23.2], [1.73, 9.63, 23.24], [1.71, 6.1, 23.2], [0.05, 7.94, 23.24], [3.57, 7.96, 23.2], [2.66, 7.02, 21.98], [0.89, 8.78, 21.96], [0.89, 7.01, 21.97], [2.66, 8.78, 21.97], [3.52, 6.15, 20.81], [0.04, 9.64, 20.77], [0.07, 6.22, 20.74], [3.45, 9.6, 20.74], [1.76, 7.93, 19.64], [9.6, 7.07, 19.5], [9.57, 8.75, 19.49], [2.61, 0.09, 19.49], [0.93, 0.12, 19.49], [0.21, 9.47, 18.28], [3.37, 6.28, 18.31], [3.65, 9.83, 18.09], [-0.15, 6.03, 18.06], [1.19, 8.53, 17.19], [2.43, 7.24, 17.14], [2.79, 8.88, 16.91], [0.77, 6.93, 16.85]], "largest_force_eV_per_A": 0.074}, "notes_on_the_results": {"warnings": ["ScB₁₂ has few states at its Fermi level, which its faces, strain or doping can therefore move, and it's calculated without spin–orbit coupling.", "The joined cell has rearranged, moving an atom of Li in Li by 3.4 Å, and another search could end elsewhere.", "In the joined cell, through much of the slab of Li, some distances between neighbours have changed by about 0.3 Å beyond any strain, so it may no longer have the structure that is named."]}, "run_times": ["structure search with the learned potential PET-MAD and D3 (219 atoms): 867 s on 16 vCPUs (AMD EPYC).", "r²SCAN+rVV10 relaxation of a slab in our DFT code, 4 runs (156 to 219 atoms): 235 to 1,118 s each on 16 vCPUs (Intel Xeon).", "r²SCAN+rVV10 single point of a slab in our DFT code (219 atoms): 273 s on 60 vCPUs (Intel Xeon).", "r²SCAN+rVV10 relaxation of a slab in our DFT code (63 atoms): 98 s on 16 vCPUs (Intel Xeon).", "r²SCAN+rVV10 single point of a slab in our DFT code (63 atoms): 154 s on 16 vCPUs (Intel Xeon).", "r²SCAN+rVV10 single point of a slab in our DFT code (156 atoms): 302 s on 16 vCPUs (Intel Xeon)."]}